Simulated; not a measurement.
{"material": "amorphous SiO₂/largely crystalline HfO₂ with an oxide layer of 50% Ca and 50% Dy", "family": "dipole layers between amorphous silica and largely crystalline hafnia", "design": {"dopant": "Ca", "codopant": "Dy", "share": 50}, "added_cations_1e14_per_cm2": {"Ca": 3.63, "Dy": 3.63}, "method": "Learned potentials made this structure. NEP89 quenched the two films, and PET-MAD relaxed them, and then, with every mass set to 25 u, melted the middle of the stack at 5000 K, held it at 3200 K for 4.5 ps, cooled it to 1400 K in 9 ps and then to 100 K, and relaxed it. r²SCAN in our DFT code at 500 eV (PAW, Γ point, dipole correction) then relaxed it for up to 12 steps, towards 0.12 eV/Å. Atoms tagged 0 stayed where the potentials put them, and those tagged 2 moved as one body. The undoped stacks' and crystalline oxides' values were calculated beforehand in our DFT code, with the same PAW files. A threshold shift is the vacuum step of a blank, which is the same stack with a layer of HfO₂, less this stack's. The learned potential is poor for open 4f shells, so it melted Y in place of Dy, and only the DFT relaxation tells the two apart. There Dy is trivalent, with its 4f electrons held in the core, so their levels are left out of the gap.", "check_against_measurements": "This method missed its check: for six elements, differences between mean shifts were 0.32 V off, where 0.25 was allowed and predicting no change gives 0.44. That supports a large change's direction, and not its size. The other quantities are unchecked. No measured shift was compared for Ca. Measured with Dy alone, in other stacks: about −0.25 V from a 1 nm cap, of which an unknown share reached the interface (Van Elshocht et al., Journal of Vacuum Science and Technology B 27, 209, 2009).", "limits": "There is no silicon channel, gate metal or fixed charge, and the layer was put at the interface by hand. The potentials have no explicit long-range electrostatics. PET-MAD's energies favour large dipoles more than r²SCAN's do, so it probably exaggerates differences between layers. The slab's free faces can set its gap. The melt's height is fixed by an assumed volume for each oxide, which the added thickness mostly repeats.", "note": "This is one small glass. Its step scatters from glass to glass by 0.6 to 1.2 V, depending on the layer, so only the mean of many is a prediction. A state's shares are as our DFT code divides it among the atoms, and another division would give other shares.", "caution": "Some of these results are doubtful; see the notes after them.", "zero_of_the_shifts": "The blank only adds HfO₂ to HfO₂, which should shift nothing, yet its vacuum step lies 0.26 ± 0.05 V from that of the stack with no layer, for an unknown cause. So the zero of these shifts is unsure by about that much, and those from the blank were mostly more negative than the measured ones.", "threshold_shift_of_all_cells_V": {"mean": -0.68, "standard_error": 0.082, "cells": 128, "mean_from_the_stack_with_no_layer": -0.415}, "r2SCAN": {"vacuum_step_hafnia_less_silica_eV": -1.33, "slab_gap_eV": 4.317, "highest_filled_state_shares": {"O": 0.94, "Si": 0.0, "Hf": 0.04, "Dy": 0.02, "Ca": 0.0}, "lowest_empty_state_shares": {"O": 0.4, "Si": 0.0, "Hf": 0.6, "Dy": 0.0, "Ca": 0.0}, "threshold_shift_V": -0.576, "largest_force_left_eV_per_angstrom": 1.351, "dopants": {"Ca": {"effective_coordination_number": 4.65, "oxygen_bond_angstrom": 2.33, "share_of_its_oxygens_on_Si": 0.94, "share_of_its_oxygens_on_Hf": 0.24}, "Dy": {"effective_coordination_number": 5.05, "oxygen_bond_angstrom": 2.219, "share_of_its_oxygens_on_Si": 0.37, "share_of_its_oxygens_on_Hf": 0.68}}, "Si_O_Si_bridges": 41, "oxygens_on_one_Si": 15, "O_O_bonds": 0}, "structure_from_the_learned_potentials": {"cell_angstrom": [10.5, 10.5, 29.0], "elements": "O O O O O Si O Si O O O O Si O Si O Si O Si O O O O Si O Si Si Si O Si O O O Si O Si Si O Si Si O O Si O O Si O Si O O O O O O O Si Si O O O O Si O O O O O O Si O O Si O Hf O O O O Hf Hf O O Hf O O Hf O O Hf O Hf O O O O O Hf O Hf O O O O O O O Hf O O O Hf Hf Hf O O Hf O Hf Hf O O O Hf Hf Hf O O O O O O Hf Hf Hf O O Hf O O O O O O Hf O O O Dy O Ca Ca Dy O Dy O Ca O O O Dy Ca O", "tags": "000101110101011001100000000101101110000000101101110011000101111110111101122221211211221121212222121122221221211221121212221111222112111211111212111111111111111111", "positions_angstrom": [[1.98, 3.914, 7.988], [7.871, 2.614, 8.106], [5.545, 5.747, 6.61], [4.512, 6.536, 9.428], [4.013, 0.08, 6.03], [2.259, 10.153, 14.988], [1.821, 2.263, 11.758], [8.048, 7.7, 14.132], [9.98, 6.447, 5.228], [5.223, 9.088, 12.829], [4.756, 4.007, 8.377], [7.46, 7.626, 12.523], [0.583, 4.335, 8.717], [5.961, 8.542, 10.508], [0.712, 5.784, 11.576], [0.914, 9.46, 8.967], [7.845, 2.907, 6.491], [10.321, 0.176, 18.774], [2.448, 9.942, 9.355], [8.814, 4.104, 5.97], [8.344, 1.584, 5.655], [6.611, 7.559, 8.287], [1.002, 4.284, 5.574], [5.262, 9.753, 6.646], [1.362, 9.98, 6.454], [8.335, 0.04, 6.178], [10.143, 5.045, 6.068], [8.836, 0.859, 11.884], [5.351, 8.254, 6.022], [2.614, 3.67, 11.863], [7.796, 10.058, 11.868], [2.798, 0.661, 8.281], [9.798, 5.916, 12.335], [6.546, 8.939, 11.957], [1.696, 0.327, 13.551], [9.176, 7.733, 5.866], [5.084, 4.227, 6.808], [10.095, 8.07, 7.163], [2.203, 3.553, 6.4], [0.196, 9.522, 7.519], [6.27, 3.27, 6.24], [4.989, 9.603, 8.233], [1.432, 0.712, 12.017], [9.394, 0.018, 7.433], [8.522, 1.748, 10.596], [4.505, 4.929, 9.729], [2.123, 1.965, 6.095], [4.94, 4.947, 12.727], [3.533, 4.864, 17.874], [5.458, 4.867, 11.108], [6.756, 10.362, 6.517], [8.835, 9.25, 5.249], [4.204, 6.357, 13.028], [1.53, 4.696, 12.53], [10.26, 2.956, 8.89], [2.582, 0.539, 6.682], [6.294, 7.138, 6.74], [3.406, 8.645, 9.523], [7.734, 7.048, 6.059], [3.163, 4.263, 10.454], [8.298, 4.307, 10.076], [8.122, 1.92, 14.671], [6.301, 4.748, 13.522], [8.383, 6.3, 14.865], [2.35, 10.37, 10.961], [10.331, 5.324, 7.671], [10.382, 0.237, 11.649], [0.696, 5.149, 10.097], [8.708, 2.935, 9.446], [8.468, 1.072, 16.052], [3.7, 4.014, 5.992], [5.192, 8.159, 9.1], [7.096, 2.497, 18.184], [1.818, 7.402, 22.244], [5.316, 0.719, 23.772], [0.068, 1.032, 21.946], [5.315, 3.526, 23.71], [1.729, 0.504, 16.267], [8.819, 2.152, 22.239], [8.896, 1.477, 18.136], [8.405, 3.492, 15.014], [1.816, 0.719, 23.767], [3.602, 3.679, 19.532], [5.125, 10.078, 19.563], [5.32, 8.779, 23.718], [5.319, 7.403, 22.248], [3.423, 7.593, 17.949], [6.544, 8.208, 17.78], [3.569, 10.068, 23.343], [1.841, 7.669, 20.196], [0.07, 10.07, 23.342], [0.945, 5.795, 16.155], [3.568, 1.033, 21.952], [8.818, 5.967, 23.769], [5.313, 5.965, 23.772], [7.072, 8.811, 21.767], [5.501, 1.211, 18.479], [0.068, 6.285, 21.95], [10.483, 3.786, 19.716], [5.348, 7.58, 20.103], [1.816, 5.966, 23.765], [3.568, 6.286, 21.949], [1.814, 3.526, 23.705], [7.067, 6.287, 21.957], [9.062, 1.593, 13.314], [3.561, 3.556, 21.754], [0.065, 4.815, 23.334], [5.677, 0.441, 16.633], [0.068, 8.806, 21.764], [9.448, 8.483, 13.97], [7.327, 9.623, 16.566], [3.564, 4.816, 23.336], [5.317, 2.152, 22.243], [8.915, 4.938, 19.685], [5.41, 6.346, 15.794], [7.069, 10.069, 23.348], [5.264, 2.396, 20.13], [1.817, 2.151, 22.236], [6.943, 8.847, 19.643], [1.821, 8.777, 23.713], [8.817, 3.528, 23.708], [0.063, 3.557, 21.751], [1.945, 6.137, 17.88], [6.738, 4.804, 15.678], [0.186, 8.822, 19.55], [8.873, 2.333, 20.052], [7.066, 3.56, 21.757], [7.068, 1.037, 21.958], [8.82, 8.778, 23.721], [0.089, 2.662, 17.94], [9.114, 9.05, 16.79], [7.066, 4.817, 23.341], [7.148, 4.005, 19.536], [3.559, 8.71, 19.646], [8.818, 8.11, 20.013], [8.823, 0.72, 23.769], [1.66, 1.205, 18.226], [1.799, 2.385, 20.032], [3.858, 10.189, 14.867], [7.494, 0.011, 18.595], [5.433, 3.434, 15.952], [3.577, 8.81, 21.762], [7.072, 5.062, 17.667], [8.819, 7.405, 22.249], [5.324, 4.849, 19.758], [6.7, 1.472, 14.099], [6.873, 8.56, 14.873], [4.577, 7.977, 14.709], [1.96, 8.557, 14.982], [9.945, 8.387, 11.847], [7.698, 5.327, 11.769], [0.056, 7.857, 15.876], [1.344, 7.259, 11.56], [4.87, 1.681, 15.021], [1.59, 4.949, 19.461], [3.446, 7.96, 11.603], [0.57, 7.686, 18.002], [2.176, 10.064, 19.212], [3.602, 2.021, 18.137], [5.292, 6.297, 18.062], [10.192, 4.8, 14.509], [3.901, 3.625, 12.889]]}, "structure_after_r2SCAN": {"cell_angstrom": [10.5, 10.5, 29.0], "elements": "O O O O O Si O Si O O O O Si O Si O Si O Si O O O O Si O Si Si Si O Si O O O Si O Si Si O Si Si O O Si O O Si O Si O O O O O O O Si Si O O O O Si O O O O O O Si O O Si O Hf O O O O Hf Hf O O Hf O O Hf O O Hf O Hf O O O O O Hf O Hf O O O O O O O Hf O O O Hf Hf Hf O O Hf O Hf Hf O O O Hf Hf Hf O O O O O O Hf Hf Hf O O Hf O O O O O O Hf O O O Dy O Ca Ca Dy O Dy O Ca O O O Dy Ca O", "tags": "000101110101011001100000000101101110000000101101110011000101111110111101122221211211221121212222121122221221211221121212221111222112111211111212111111111111111111", "positions_angstrom": [[1.98, 3.914, 7.988], [7.871, 2.614, 8.106], [5.545, 5.747, 6.61], [4.493, 6.587, 9.254], [4.013, 0.08, 6.03], [2.556, 10.775, 14.55], [1.798, 2.464, 11.672], [8.323, 7.951, 13.854], [9.98, 6.447, 5.228], [5.355, 9.337, 12.793], [4.756, 4.007, 8.377], [7.581, 7.764, 12.343], [0.583, 4.335, 8.717], [5.983, 8.618, 10.475], [0.778, 5.944, 11.468], [0.914, 9.46, 8.967], [7.845, 2.907, 6.491], [10.69, 0.771, 18.349], [2.461, 9.963, 9.364], [8.814, 4.104, 5.97], [8.344, 1.584, 5.655], [6.611, 7.559, 8.287], [1.002, 4.284, 5.574], [5.262, 9.753, 6.646], [1.362, 9.98, 6.454], [8.335, 0.04, 6.178], [10.143, 5.045, 6.068], [8.865, 1.02, 11.721], [5.351, 8.254, 6.022], [2.623, 3.837, 11.795], [7.877, 10.188, 11.743], [2.798, 0.661, 8.281], [9.845, 6.033, 12.163], [6.626, 9.066, 11.866], [1.432, 0.446, 13.356], [9.176, 7.733, 5.866], [5.084, 4.227, 6.808], [10.095, 8.07, 7.163], [2.203, 3.553, 6.4], [0.196, 9.522, 7.519], [6.27, 3.27, 6.24], [4.989, 9.603, 8.233], [1.327, 0.916, 11.823], [9.394, 0.018, 7.433], [8.34, 1.97, 10.563], [4.534, 5.023, 9.666], [2.123, 1.965, 6.095], [4.934, 5.196, 12.596], [3.933, 5.575, 17.53], [5.522, 5.015, 11.024], [6.756, 10.362, 6.517], [8.835, 9.25, 5.249], [4.269, 6.599, 12.894], [1.618, 4.926, 12.484], [10.26, 2.956, 8.89], [2.582, 0.539, 6.682], [6.294, 7.138, 6.74], [3.434, 8.712, 9.647], [7.734, 7.048, 6.059], [3.203, 4.388, 10.399], [8.362, 4.526, 9.924], [8.465, 2.343, 14.236], [6.193, 4.765, 13.487], [8.516, 6.56, 14.612], [2.342, 10.538, 10.908], [10.331, 5.324, 7.671], [10.354, 0.402, 11.259], [0.776, 5.187, 10.054], [8.69, 3.084, 9.403], [8.758, 1.63, 15.67], [3.7, 4.014, 5.992], [5.181, 8.171, 9.117], [7.556, 3.107, 17.724], [2.234, 8.019, 21.759], [5.731, 1.336, 23.287], [0.483, 1.649, 21.46], [5.73, 4.143, 23.225], [2.03, 0.964, 15.904], [9.234, 2.769, 21.754], [9.298, 2.067, 17.696], [8.648, 3.934, 14.472], [2.231, 1.336, 23.282], [4.004, 4.27, 19.083], [5.499, 10.739, 18.899], [5.735, 9.396, 23.233], [5.735, 8.02, 21.764], [3.913, 8.323, 17.382], [7.03, 8.746, 17.355], [3.984, 10.685, 22.858], [2.293, 8.2, 19.647], [0.485, 10.687, 22.856], [1.335, 6.456, 15.864], [3.983, 1.65, 21.467], [9.234, 6.584, 23.284], [5.729, 6.582, 23.287], [7.488, 9.428, 21.282], [5.862, 1.949, 17.694], [0.483, 6.902, 21.465], [10.865, 4.389, 19.243], [5.74, 8.247, 19.643], [2.232, 6.583, 23.28], [3.983, 6.903, 21.464], [2.23, 4.143, 23.22], [7.483, 6.904, 21.472], [9.462, 1.816, 13.031], [3.977, 4.173, 21.27], [0.481, 5.432, 22.849], [5.927, 0.806, 16.01], [0.483, 9.423, 21.279], [9.785, 8.558, 13.548], [7.772, 10.176, 16.112], [3.979, 5.433, 22.851], [5.732, 2.769, 21.758], [9.294, 5.525, 19.261], [5.709, 6.724, 15.487], [7.485, 10.686, 22.863], [5.694, 2.976, 19.555], [2.232, 2.768, 21.751], [7.332, 9.525, 19.169], [2.237, 9.394, 23.228], [9.232, 4.145, 23.223], [0.478, 4.174, 21.266], [2.343, 6.875, 17.578], [6.994, 5.165, 15.449], [0.611, 9.452, 19.106], [9.286, 2.918, 19.602], [7.481, 4.177, 21.272], [7.484, 1.654, 21.473], [9.235, 9.395, 23.236], [0.475, 3.26, 17.448], [9.562, 9.636, 16.143], [7.482, 5.434, 22.856], [7.528, 4.555, 19.131], [4.002, 9.417, 19.153], [9.22, 8.769, 19.535], [9.238, 1.337, 23.284], [2.028, 1.801, 17.821], [2.17, 2.998, 19.585], [3.94, 11.28, 14.05], [7.888, 0.612, 18.061], [5.92, 3.546, 16.063], [3.992, 9.427, 21.277], [7.447, 5.646, 17.327], [9.235, 8.022, 21.764], [5.726, 5.452, 19.402], [7.097, 1.859, 13.55], [7.262, 8.967, 14.561], [4.97, 8.615, 14.831], [2.69, 9.113, 14.634], [9.904, 8.516, 11.309], [7.804, 5.248, 11.807], [0.624, 8.524, 15.356], [1.364, 7.433, 11.416], [5.256, 2.41, 14.325], [1.95, 5.554, 19.033], [3.371, 8.361, 11.87], [1.01, 8.454, 17.486], [2.519, 10.692, 18.87], [3.9, 2.649, 17.675], [5.719, 6.909, 17.763], [10.486, 5.276, 14.392], [3.926, 3.832, 12.802]]}, "notes_on_the_results": {"known_limit": "Where our DFT code holds a lanthanide's 4f shell in the core, it uses pslibrary's PAW files with an added f projector. That projector was set by agreement with VASP, so a repeat in VASP isn't wholly independent. "}, "run_times": ["melt and quench of 2 cells with the learned potential PET-MAD, 64 runs (162 atoms): 2,986 to 5,353 s each on 4 vCPUs (AMD EPYC, Intel Xeon).", "r²SCAN relaxation in our DFT code, 128 runs (162 atoms): 137 to 1,012 s each on 16 vCPUs (AMD EPYC, Intel Xeon).", "HSE06 single point in our DFT code, 4 runs (162 atoms): 480 to 729 s each on 16 vCPUs (AMD EPYC)."]}